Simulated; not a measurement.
{"formula": "Sr2V2O7", "space_group": "C2/m", "property": "band gap", "method": {"name": "HSE06, without phonons or spin–orbit coupling, but for the values that name the coupling", "program": "dft"}, "notes": ["Coordinates of k are in the reciprocal axes of the conventional cell."], "caution": "The crystal's structure or ground state is in some doubt; see the notes after the results.", "structure": {"cell": {"a": 7.604, "b": 9.711, "c": 4.994, "beta": 101.29}, "sites": [["Sr", "4g", 0, 0.3012, 0], ["V", "4i", 0.2186, 0, 0.4168], ["O", "2c", 0, 0, 0.5], ["O", "4i", 0.3717, 0, 0.7096], ["O", "8j", 0.2408, 0.143, 0.2331]], "relaxed_in": "r²SCAN", "starting_structure": "a calculated one from the Alexandria database"}, "values": {"band_gap_eV": 4.9, "gap_type": "indirect", "valence_top_at": "zone-boundary point k = (0, 0, 0.5)", "conduction_bottom_at": "zone-boundary point k = (0.5, 0.5, 0)", "least_direct_gap_eV": 5.08, "least_direct_gap_at": "Γ", "band_gap_with_spin_orbit_eV": 4.9}, "measured": ["Measured on Sr2V2O7 (P-1): band gap 2.97 eV (powder, UV-visible absorption edge)."], "ground_state": {"method": "r²SCAN", "program": "dft", "energy_above_hull_meV_per_atom": 26, "band_gap_eV": 3.7, "magnetic_order": "none"}, "notes_on_the_results": {"notes": ["Spin–orbit coupling doesn't change the gap in r²SCAN on this structure, and so is taken not to change HSE06's.", "The remaining notes are on the crystal's structure and ground state.", "The crystal lies 26 meV per atom above another structure of this formula, in space group P4_1."], "on_the_method": {"known_error": "In our tests on 35 oxides of early transition metals to which it gave over 4 eV, HSE06's gap was always wider than the measured one, mostly an edge of absorption, by 1.0 eV on average."}}, "run_times": {"this_property": ["HSE06 single point with band energies (11 atoms, 36 k-points, bands at 6 k-points): 15 s on 16 vCPUs (AMD EPYC).", "r²SCAN+SOC single point with band energies (11 atoms, 48 k-points, with a search for the band edges over many further k-points): 8 s on 16 vCPUs (AMD EPYC).", "Together these used 6.1 vCPU-minutes.", "Of these, the runs added for a study of the band edges with spin–orbit coupling (methods run: r²SCAN+SOC) used 2.1 vCPU-minutes.", "A calculation may also rest on runs that weren't added for it."]}}